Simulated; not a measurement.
{"formula": "In3Te", "space_group": "I4/mmm", "property": "optical response and colour of a metal", "method": {"name": "r²SCAN+rVV10", "program": "dft", "known_error": "In our tests on 21 metals, its reflectance near 633 nm missed the measured one by 4 percentage points in the median, but by 19 to 28 in copper, TiN and AuAl₂, and in an earlier test by 38 in VN."}, "notes": ["The spectrum is that of independent particles, without local fields or spin–orbit coupling. The free electrons' damping isn't calculated, but taken as 0.1 eV. The transitions between bands are smeared by 0.1 eV, and their lifetimes, which would smooth peaks and dips, are left out.", "A reflectance is a flat surface's at normal incidence, and the colour is that of its mirror reflection in daylight. They and ε are means over polarisations. The film is free-standing and has that mean ε, and the sunlight is AM1.5G. The sphere is far smaller than the wavelength, and a value for a range is a mean over photon energy. The dip is the lowest clear local minimum from 390 to 750 nm, and its place is only rough.", "The lowest plasmon is taken as the first energy at which ε₁ rises through zero with an ε₂ under 2, or under 5 if that zero is sharp. The strongest peak of energy loss can lie far higher. Over 8 eV ε₁ often grazes zero, so the plasmon can be many eV wide, and another zero could have counted. Its energy hasn't been tested against measurement."], "values": {"unscreened_plasma_energy_of_free_electrons_eV": 4.32, "least_unscreened_plasma_energy_over_polarisations_eV": 3.57, "polarisation_of_plasmon_and_onset": "across c", "lowest_plasmon_eV": 11.93, "interband_onset_eV": null, "reflectance_percent": {"450 nm": 68, "550 nm": 70, "633 nm": 70, "650 nm": 69}, "permittivity_at_633_nm": {"ε1": -13, "ε2": 35}, "dip_in_reflectance": {"wavelength_nm": 420, "reflectance_percent": 66}, "interband_ε2": {"0.5 eV": 56, "0.75 eV": 69, "1 eV": 65, "1.25 eV": 59, "1.5 eV": 43, "2 eV": 34, "3 eV": 16, "5 eV": 3.8}, "plasmonic_quality_−ε1/ε2_at_633_nm": 0.38, "colour_CIELAB": {"L*": 87, "a*": -1, "b*": 2, "C*": 2}, "sunlight_absorbed_by_an_opaque_piece_percent": 30, "daylight_through_a_10_nm_film_percent": 13, "width_of_hyperbolic_range_eV": 0.0, "absorption_of_a_small_sphere_in_water_um2_per_um3": {"400 to 700 nm": 10, "700 to 1350 nm": 2.9}, "mean_interband_ε2_from_800_to_2500_nm": 60}, "structure": {"cell": {"a": 4.645, "c": 21.137}, "sites": [["In", "4c", 0, 0.5, 0], ["In", "4d", 0, 0.5, 0.25], ["In", "4e", 0, 0, 0.1318], ["Te", "4e", 0, 0, 0.3802]], "relaxed_in": "r²SCAN+rVV10", "starting_structure": "a calculated one from the Alexandria database"}, "ground_state": {"method": "r²SCAN+rVV10", "program": "dft", "energy_above_hull_meV_per_atom": 137, "magnetic_order": "none"}, "notes_on_the_results": {"notes": ["The free electrons' plasma energy is 4.32 eV (4.7 across c and 3.6 along c). The plasmon is given for light polarised across c, where the crystal conducts best. That polarisation's ε₁ first rises through zero at 0.59 eV, but with an ε₂ of 60 that is too damped to count as a plasmon. The lowest zero that is sharp, or has little loss, is the plasmon at 11.93 eV.", "Up to 8 eV, the mean ε₂ of the transitions between bands has a local peak of 75 at 0.8 eV. For light polarised across c, the ε₂ of the transitions between bands is already over 1 at 0.3 eV, the lowest energy that is looked at, so no onset is given. A clear window, in which it stays under 1 just above the plasmon, is looked for only where the plasmon lies under 5 eV.", "At 633 nm, depending on the polarisation, it reflects 72% across c and 65% along c, a contrast of 7 points.", "The absorption of a small sphere of it in water has no strong, clear peak between 0.5 and 5 eV, but rises to 78 μm² per μm³ by 5 eV. The sphere's plasmon needs ε₁ near −3.5 and a small ε₂.", "From 1.56 eV to 1.88 eV, ε₁ is negative for one polarisation and positive for another, and that is the widest of several such stretches. But to count as hyperbolic it has to be larger in size than ε₂ in both, and no such range is 0.05 eV wide. Within that stretch it comes nearest at 1.68 eV, where ε is −17 + 42i across c and 4.9 + 32i along c."]}, "run_times": {"this_property": ["r²SCAN+rVV10 single point with independent-particle optics (8 atoms, 256 k-points, 128-point k-mesh for the optics, 120 bands, k·p interpolation between the k-points): 1.9 min on 4 vCPUs (Intel Xeon)."]}}